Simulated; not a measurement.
{"formula": "Ga2SbAs", "space_group": "P-4m2", "property": "Seebeck coefficient against doping and temperature", "of": {"carriers": "holes"}, "method": {"name": "Boltzmann equation at a constant relaxation time, on r²SCAN's bands with spin–orbit coupling and without rVV10", "program": "The DFT code and BoltzTraP2 26.3.1", "known_error": "In our tests on six undoped semimetals at 300 K, it had the wrong sign in four, and missed the measured coefficients by 9 to 177 μV/K. In later tests with the DFT code on ScAs and WSi₂, whose bands overlap by over 1 eV, it had the right signs, and missed their small coefficients by up to 7 μV/K. In our tests on 18 doped crystals with gaps under 1 eV in r²SCAN, it missed 76 measured coefficients by 24 μV/K in the median, and nine in ten by under 100."}, "notes": ["BoltzTraP2 interpolated the bands from 205 k-points that symmetry leaves distinct, and misses further points near the edges by about 1 meV.", "The undoped values hang on the gap, and the coefficient above all on the assumption that electrons and holes have the same relaxation time. At 300 K they hold only for a perfect crystal, since a real one's defects can outnumber so few carriers.", "Each mass is that of one parabolic band with as many holes and the same conductivity or Seebeck coefficient. Those are of the holes alone, and count the undoped crystal's own among them.", "The values without an axis are for grains of all orientations side by side.", "While one sign of carrier conducts, the coefficient depends on how the relaxation time changes with energy, and not on its length. The second set of values has scattering in proportion to the density of states, which in doped crystals missed measurements by more, nearly always falling short, and sometimes had the wrong sign.", "Doping only moves the Fermi level in the static crystal's bands, which is crude at 10²¹ per cm³. Phonon drag and polarons are left out, and whether the crystal can be so doped or so heated isn't calculated.", "The remaining notes are on the crystal's structure and ground state.", "The ground state's two gaps alone don't show whether spin–orbit coupling has inverted the bands.", "With spin–orbit coupling a gap in r²SCAN+rVV10 is usually too narrow, unless the bands are inverted, so it needn't be nearer the real one than the gap without."], "caution": "Some of these results are doubtful; see the notes after them.", "structure": {"cell": {"a": 4.157, "c": 5.88}, "sites": [["Ga", "2g", 0, 0.5, 0.2672], ["Sb", "1a", 0, 0, 0], ["As", "1c", 0.5, 0.5, 0.5]], "relaxed_in": "r²SCAN+rVV10", "starting_structure": "an ordered model of a disordered alloy, made by putting other elements into a structure from the Materials Project or the Crystallography Open Database and relaxing it with the learned potential PET-OMat"}, "values": {"net_doping_per_cm3": [1e+18, 1e+19, 1e+20, 1e+21], "seebeck_coefficient_microvolt_per_K": {"300 K": [326, 184, 78, null], "600 K": [-29, 268, 144, null], "900 K": [-93, 114, 195, 86]}, "seebeck_coefficient_with_scattering_by_density_of_states_microvolt_per_K": {"300 K": [77, 62, 36, null], "600 K": [-152, -65, 65, null], "900 K": [-99, -118, 47, 27]}, "seebeck_coefficient_by_axis_microvolt_per_K": {"a": {"300 K": [315, 180, 78, null], "600 K": [-28, 267, 145, null], "900 K": [-95, 113, 196, 87]}, "c": {"300 K": [354, 194, 76, null], "600 K": [-32, 271, 142, null], "900 K": [-89, 115, 192, 82]}}, "conductivity_over_relaxation_time_1e18_per_ohm_m_s": {"300 K": [0.11, 0.86, 7.3, null], "600 K": [0.32, 0.81, 7.0, null], "900 K": [1.3, 1.3, 6.8, 57]}, "conductivity_over_relaxation_time_by_axis_1e18_per_ohm_m_s": {"a": {"300 K": [0.11, 0.89, 7.4, null], "600 K": [0.33, 0.84, 7.2, null], "900 K": [1.3, 1.3, 7.0, 59]}, "c": {"300 K": [0.087, 0.8, 7.0, null], "600 K": [0.3, 0.76, 6.7, null], "900 K": [1.2, 1.2, 6.4, 51]}}, "undoped_seebeck_coefficient_microvolt_per_K": {"300 K": -219, "600 K": -150, "900 K": -115}, "undoped_seebeck_coefficient_with_scattering_by_density_of_states_microvolt_per_K": {"300 K": -247, "600 K": -128, "900 K": -94}, "undoped_seebeck_coefficient_by_axis_microvolt_per_K": {"a": {"300 K": -212, "600 K": -149, "900 K": -116}, "c": {"300 K": -234, "600 K": -152, "900 K": -110}}, "undoped_conductivity_over_relaxation_time_1e18_per_ohm_m_s": {"300 K": 0.03, "600 K": 0.37, "900 K": 1.3}, "undoped_conductivity_over_relaxation_time_by_axis_1e18_per_ohm_m_s": {"a": {"300 K": 0.031, "600 K": 0.38, "900 K": 1.4}, "c": {"300 K": 0.027, "600 K": 0.35, "900 K": 1.3}}, "undoped_carriers_of_each_sign_per_cm3": {"300 K": 3.7e+16, "600 K": 1e+18, "900 K": 5e+18}, "fermi_level_below_the_valence_band_top_eV": {"300 K": [-0.02, 0.05, 0.18, null], "600 K": [-0.11, -0.01, 0.16, null], "900 K": [-0.14, -0.07, 0.12, 0.49]}, "conductivity_mass_in_electron_masses": {"300 K": [0.27, 0.33, 0.39, null], "600 K": [0.35, 0.36, 0.4, null], "900 K": [0.39, 0.39, 0.42, 0.5]}, "seebeck_mass_in_electron_masses": {"300 K": [0.29, 0.39, 0.58, null], "600 K": [0.48, 0.51, 0.62, null], "900 K": [0.6, 0.61, 0.68, 1.0]}, "highest_power_factor_over_relaxation_time_1e10_W_per_m_K2_s": {"300 K": 4.9, "600 K": 19, "900 K": 41}, "doping_at_that_power_factor_per_cm3": {"300 K": 8e+20, "600 K": 1e+21, "900 K": 1e+21}, "seebeck_coefficient_at_that_power_factor_microvolt_per_K": {"300 K": 32, "600 K": 59, "900 K": 86}, "with_a_coefficient_of_at_least_100_microvolt_per_K": {"highest_power_factor_over_relaxation_time_1e10_W_per_m_K2_s": {"300 K": 4.3, "600 K": 17, "900 K": 39}, "doping_at_that_power_factor_per_cm3": {"300 K": 6e+19, "600 K": 3e+20, "900 K": 7e+20}, "seebeck_coefficient_at_that_power_factor_microvolt_per_K": {"300 K": 101, "600 K": 100, "900 K": 100}}, "gap_of_these_bands_eV": 0.14}, "ground_state": {"method": "r²SCAN+rVV10", "program": "dft", "energy_above_hull_meV_per_atom": 35, "magnetic_order": "none"}, "notes_on_the_results": {"notes": ["The undoped crystal's own electrons and holes change the coefficient by 10 μV/K or more up to 10¹⁹ per cm³ at 600 K and up to 10¹⁹ at 900 K, and the second set's often at heavier doping and lower temperature too. Those values, of which some even have their sign reversed, hang on the gap, and on giving electrons and holes the same relaxation time. r²SCAN usually makes a gap too narrow. HSE06 gives these bands a gap of 0.47 eV.", "The bands have a gap of 0.14 eV, against a gap of 0.32 eV without spin–orbit coupling. A narrow gap or an overlap can change much with the method, and these results with it.", "Within 0.3 eV of their top, the valence bands have maxima at Γ (one valley) and at Γ (one valley, 0.09 eV lower).", "A null Seebeck coefficient at one doping is where the Fermi level would lie over 0.5 eV beyond the gap, which wasn't calculated.", "The highest power factor is sought among the dopings of 10¹⁷ to 10²¹ per cm³ that give the coefficient the carriers' own sign, and leave the Fermi level within 0.5 eV of the gap. At 600 and 900 K it is still rising at one of those limits. At 300, 600 and 900 K its coefficient is under 100 μV/K in size, so the carriers' own conduction of heat would leave a poor thermoelectric.", "The remaining notes are on the crystal's structure and ground state.", "In r²SCAN+rVV10, a gap as narrow as this crystal's is often half the real one, or less."]}, "run_times": {"this_property": ["r²SCAN single point, 2 runs (4 atoms): 5 s (96 k-points) and 7 s (392 k-points) on 4 vCPUs (AMD EPYC).", "r²SCAN single point with band energies, 3 runs (4 atoms, 216 k-points): from 7 s (bands at 13 k-points) to 9 s (bands at 138 k-points) on 4 vCPUs (AMD EPYC), summing to 23 s.", "r²SCAN+SOC single point with band energies, 2 runs (4 atoms, 245 k-points): 19 s (bands at 30 k-points) and 20 s (bands at 50 k-points) on 4 vCPUs (Intel Xeon).", "r²SCAN+SOC single point with band energies, 2 runs (4 atoms, 245 k-points): 9 s (bands at 81 k-points) and 11 s (bands at 80 k-points) on 16 vCPUs (AMD EPYC).", "BoltzTraP2, band interpolation and Boltzmann transport (4 atoms, 10 bands, 205 irreducible k-points): 17 s on 4 vCPUs (AMD EPYC).", "BoltzTraP2, band interpolation and search for valleys (4 atoms, 10 bands, 205 irreducible k-points): 14 s on 4 vCPUs (AMD EPYC).", "Together these used 12 vCPU-minutes."]}}